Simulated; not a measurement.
{"formula": "Ti2Co3Si", "space_group": "P6_3/mmc", "property": "plasma frequency and Fermi velocity", "method": {"name": "r²SCAN", "program": "The DFT code and BoltzTraP2 26.3.1", "known_error": "In our tests on 28 metals, its plasma frequencies missed the measured ones by 13% in the median and were mostly too high, most of all in the magnets Fe and FeSn, at 1.7 and 2.6 times the measured."}, "notes": ["BoltzTraP2 interpolated the bands from 120 irreducible k-points. The sums over the Fermi surface are at 300 K, without spin–orbit coupling. The plasma frequency is Drude's, unscreened. All electrons are taken to have one mean free path λ, which isn't calculated. Correlations that make electrons heavier are left out.", "These are the figures of the magnetic order that is given, and can change much with that order.", "The remaining notes are on the crystal's structure and ground state.", "r²SCAN puts the magnetic metals Cr, Fe and Co too low in energy beside many of their compounds, so one that has been made can seem unstable, most of all where that element is among its competing phases."], "caution": "The crystal's structure or ground state is in some doubt; see the notes after the results.", "structure": {"cell": {"a": 4.785, "c": 7.295}, "sites": [["Ti", "4f", "1/3", "2/3", 0.061], ["Co", "6h", 0.8291, 0.6582, 0.25], ["Si", "2a", 0, 0, 0]], "relaxed_in": "r²SCAN", "starting_structure": "a calculated one from the Open Quantum Materials Database"}, "values": {"plasma_frequency_eV": 3.03, "rms_fermi_velocity_1e5_m_per_s": 2.14, "resistivity_times_mean_free_path_1e-16_ohm_m2": 12.2, "lowest_plasma_frequency_eV": 2.75, "highest_plasma_frequency_eV": 3.52, "resistivity_times_mean_free_path_along_best_axis_1e-16_ohm_m2": 9.0, "resistivity_times_mean_free_path_along_worst_axis_1e-16_ohm_m2": 14.8, "spin_polarisation_of_current_percent": -7}, "ground_state": {"method": "r²SCAN", "program": "dft", "energy_above_hull_meV_per_atom": 94, "magnetic_order": "ferromagnetic", "kind_of_order_is_decided_in_this_method": false}, "notes_on_the_results": {"notes": ["The plasma frequency is 2.75 eV in the ab plane and 3.52 along c, with a root mean square of 3.03.", "The resistivity times λ is 14.8 × 10⁻¹⁶ Ω m² in the ab plane and 9.00 along c, with a harmonic mean of 12.2.", "The mean plasma frequency is 2.07 eV for the majority spin and 2.22 eV for the minority spin, which add in squares. In these sums the two spins have 0.42 and 0.51 states per eV and atom, with root-mean-square velocities of 2.17 and 2.11 × 10⁵ m/s. With one relaxation time, the current's spin polarisation is 7%, in favour of the minority spin.", "The remaining notes are on the crystal's structure and ground state.", "The magnetic order is undecided, since the lowest states are too close to rank with confidence. DFT often gives a metal weak moments that the real one lacks, so this one's may not be real."]}, "run_times": {"this_property": ["r²SCAN single point with band energies, 3 runs (12 atoms, 847 k-points, spin-polarised): from 27 s (bands at 56 k-points) to 29 s (bands at 320 k-points) on 16 vCPUs (AMD EPYC), summing to 84 s.", "BoltzTraP2, band interpolation and Boltzmann transport, 2 runs (12 atoms): 6 s (14 bands, 56 irreducible k-points) and 7 s (17 bands, 120 irreducible k-points) on 4 vCPUs (Intel Xeon).", "Together these used 23 vCPU-minutes."]}}